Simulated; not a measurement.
{"material": "monolayer ZrNCl on Td-MoTe₂", "family": "contacts to monolayer semiconductors", "design": {"channel": "ZrNCl", "contact": "Td-MoTe2", "face": null}, "system": "monolayer ZrNCl on Td-MoTe₂", "channel": "ZrNCl", "contact": "Td-MoTe₂", "contact_structure": "Td, of 1T′ sheets", "contact_face": "(001)", "method": "One unstrained sheet on a slab of the contact, relaxed in r²SCAN+rVV10 by our DFT code, with 0.1 eV of Gaussian smearing, from a structure that the learned potential PET-MAD had chosen and relaxed. The free sheet's HSE06 band edges, with spin–orbit shifts from r²SCAN in VASP, are placed by the electrostatic potential at the sheet's innermost atoms. The values are the cells' weighted mean.", "check_against_measurements": {"summary": "Against published spectra of 18 monolayers on clean conductors (such as those of Bruix et al.), hole barriers were 0.20 eV off (root mean square, and 0.64 at worst), and the change from one channel to another 0.13 eV off, while three monolayer transistors' electron barriers (Xing et al. and Liu et al.) were 0.16 to 0.63 eV under the calculated ones. The change from one contact to another is much less sure: in those spectra it was 0.23 eV off, no better than predicting no change (0.20), and in devices, mostly of thicker flakes that were calculated as one sheet, it was 0.34 eV off against 0.42, a gain that rests on one laboratory's series, with only 5 of 14 large calculated changes measured at half their size or more. One more measured contact gave no result, as its relaxation didn't settle. A later comparison, with one spectrum each of MoSSe, WSSe, PtTe₂, phosphorene, arsenene and PbI₂ (such as that of Sakano et al.), was worse: their hole barriers were 0.38 eV off (0.73 for phosphorene), and a change of channel 0.41 eV, against 0.73 for predicting none. Beyond those, only the dichalcogenides of Mo and W, PtSe₂, InSe and GaSe were compared. The other properties, the metallic compounds and most of the other contacts weren't.", "properties": {"electron barrier": {"bar": "missed, with an error of 0.23 eV in a change of contact in spectra, against 0.20 for predicting no change, though it met the bar in devices and, over all the spectra, for a change of channel", "least_change_taken_as_resolved": "0.45 eV"}, "hole barrier": {"bar": "missed, with an error of 0.23 eV in a change of contact in spectra, against 0.20 for predicting no change, though it met the bar in devices and, over all the spectra, for a change of channel", "least_change_taken_as_resolved": "0.45 eV"}}, "failed": {"a barrier's change between two contacts, against spectra": "an error in a change of 0.23 eV, against a bar of 0.40 and 0.20 for predicting no change, though it beat that against devices"}}, "limits": "This is an ideal, clean and static contact to an undoped sheet, unlike a metal that is evaporated straight onto one. The free sheet's edges are moved rigidly, which leaves out the contact's screening of the gap and the mixing of their states. Barriers read from transistors can be far lower. Only pure Fe, Co and Ni have spin, and no charge density wave is looked for, though a contact's free top layer can relax into one. The sheet can shift one thin slab's work function by up to about 0.3 eV.", "definitions": "The electron barrier is the sheet's conduction edge less the Fermi level, and the hole barrier the Fermi level less its valence edge. The spacing is between the two facing planes of atoms. The work of separation parts the two without letting either relax.", "free_sheet": {"structure": "β", "lattice_A": [3.604, 3.604], "ionisation_energy_eV": 7.379, "electron_affinity_eV": 4.498}, "values": {"electron_barrier_eV": 0.286, "hole_barrier_eV": 2.596, "work_function_of_slab_underside_eV": 4.773, "vacuum_level_change_on_adding_sheet_eV": 0.032, "rigid_work_of_separation_J_per_m2": 0.25, "spacing_between_outer_planes_A": 3.201}, "cells": [{"contact_thickness": "2 layers", "contact_strains": [0.0319, -0.0127], "area_A2": 22.49, "weight": 1, "values": {"electron_barrier_eV": 0.286, "hole_barrier_eV": 2.596, "work_function_of_slab_underside_eV": 4.773, "vacuum_level_change_on_adding_sheet_eV": 0.032, "rigid_work_of_separation_J_per_m2": 0.25, "spacing_between_outer_planes_A": 3.201}, "largest_force_eV_per_A": 0.025, "structure_from_learned_potential": {"cell_A": [[3.604, 0.0, 0.0], [0.0, 6.242, 0.0], [0.0, 0.0, 34.635]], "symbols": ["Zr", "Zr", "N", "N", "Cl", "Cl", "Zr", "Zr", "N", "N", "Cl", "Cl", "Te", "Te", "Mo", "Mo", "Te", "Te", "Te", "Te", "Mo", "Mo", "Te", "Te"], "positions_A": [[3.627, 0.243, 25.833], [5.428, 1.283, 23.216], [3.627, 0.242, 23.657], [5.428, 1.281, 25.376], [3.623, 2.322, 27.635], [3.628, 2.329, 21.393], [5.428, 3.363, 25.834], [7.23, 4.402, 23.218], [5.429, 3.362, 23.66], [7.23, 4.402, 25.377], [5.425, 5.443, 27.635], [5.428, 5.44, 21.398], [0.014, 0.248, 18.181], [1.81, 3.401, 17.617], [1.814, 5.88, 16.236], [0.012, 1.889, 16.036], [0.011, 4.354, 14.706], [1.814, 1.274, 14.093], [1.802, 4.432, 11.096], [0.0, 1.281, 10.475], [0.0, 5.07, 9.154], [1.802, 2.825, 8.942], [1.802, 0.375, 7.581], [0.0, 3.454, 7.0]]}, "structure_after_dft": {"cell_A": [[3.604, 0.0, 0.0], [0.0, 6.242, 0.0], [0.0, 0.0, 34.635]], "symbols": ["Zr", "Zr", "N", "N", "Cl", "Cl", "Zr", "Zr", "N", "N", "Cl", "Cl", "Te", "Te", "Mo", "Mo", "Te", "Te", "Te", "Te", "Mo", "Mo", "Te", "Te"], "positions_A": [[3.618, 0.254, 25.759], [5.42, 1.295, 23.138], [3.618, 0.254, 23.589], [5.42, 1.294, 25.305], [3.618, 2.334, 27.563], [3.618, 2.342, 21.332], [5.42, 3.374, 25.76], [7.221, 4.414, 23.141], [5.42, 3.374, 23.593], [7.221, 4.415, 25.306], [5.42, 5.456, 27.563], [5.419, 5.447, 21.337], [0.002, 0.224, 18.133], [1.804, 3.389, 17.566], [1.804, 5.865, 16.203], [0.002, 1.864, 15.996], [0.002, 4.339, 14.691], [1.804, 1.262, 14.063], [1.802, 4.432, 11.268], [0.0, 1.281, 10.638], [0.0, 5.07, 9.339], [1.802, 2.825, 9.12], [1.802, 0.375, 7.772], [0.0, 3.454, 7.191]]}}], "notes_on_the_results": {"notes": ["in the slab's own method the sheet's conduction edge lies at +0.03 eV from the Fermi level, so with 0.1 eV of smearing electrons enter that band and hold the Fermi level there; the electron barrier uses HSE06's edge with its spin–orbit shift, which lies at +0.26 eV from that one"]}, "run_times": ["starting structure from the learned potential PET-MAD (24 atoms): 29 s on 16 vCPUs (AMD EPYC).", "r²SCAN+rVV10 relaxation in our DFT code (24 atoms): 156 s on 16 vCPUs (Intel Xeon).", "r²SCAN+rVV10 single point in our DFT code (24 atoms): 88 s on 16 vCPUs (Intel Xeon).", "r²SCAN+rVV10 single points on the whole and its two parts in our DFT code (24 atoms): 40 s on 16 vCPUs (AMD EPYC)."]}